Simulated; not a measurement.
{"formula": "Ca3CuAg2", "space_group": "Pnma", "property": "orbital make-up of the electronic states", "method": {"name": "r²SCAN, with Löwdin's projections of the states", "program": "our DFT code", "known_error": "In our tests on 61 crystals, our DFT code and VASP agreed within 0.05 eV on a centre and 1 point on a share nine times in ten, but another choice of orbitals often changes a share by 10 to 60% of itself, and typically moves a centre by 0.1 eV, or by 0.3 for an early metal's d and 0.7 for a metal's p."}, "notes": ["Our DFT code projects the states on free atoms' orbitals, made orthogonal by Löwdin's method, and our own script averages over energy, so counts and shares are approximate.", "A shell's centre is the mean energy of the middle 80% of its filled states, over all its element's atoms, and its marks are the means around their 10% and 90% points. Its count includes its share of the bonds, so a formally empty shell has one too.", "Energies are from the Fermi level, and states are counted down to −12 eV. A shell may have gaps between its marks, so its centre is a mean and needn't be a level. Weight in a distant band can pull a mark far out, and the centre too.", "Densities of states are of both spins, and are converged to about 5%, except beside narrow peaks and in dips. Those at the Fermi level are averaged over about 0.1 eV, so beside a steep edge they take in its tail.", "The empty d shell of Ca is projected on for the shares, and not for the counts.", "The d shell of Ca is wide enough to take in part of the neighbours' states, so its weight at the Fermi level can be too high."], "caution": "Some of these results are doubtful; see the notes after them.", "structure": {"cell": {"a": 12.038, "b": 4.377, "c": 11.881}, "sites": [["Ca", "4c", 0.0496, 0.25, 0.127], ["Ca", "4c", 0.2192, 0.25, 0.8007], ["Ca", "4c", 0.3816, 0.25, 0.0589], ["Cu", "4c", 0.1243, 0.25, 0.3739], ["Ag", "4c", 0.3027, 0.25, 0.4996], ["Ag", "4c", 0.4802, 0.25, 0.8141]], "relaxed_in": "r²SCAN", "starting_structure": "a calculated one from the Alexandria database"}, "values": {"filled_shells": {"Cu 3d": {"electrons_per_atom": 9.9, "centre_eV": -2.91, "lower_mark_eV": -3.7, "upper_mark_eV": -2.6}, "Ag 4d": {"electrons_per_atom": 9.9, "centre_eV": -5.17, "lower_mark_eV": -5.5, "upper_mark_eV": -4.7}}, "states_at_the_fermi_level_per_eV_per_atom": 0.38, "mean_states_per_eV_per_atom_in_ranges_from_the_fermi_level": {"−1.5 to 0 eV": 0.38, "−0.3 to 0 eV": 0.45, "0 to 0.3 eV": 0.54, "0 to 1.5 eV": 0.79}, "shares_at_the_fermi_level_percent": {"Ca 3d": 44, "Cu 3d": 2, "Ag 4d": 2, "the rest": 52}, "states_at_the_fermi_level_per_eV_per_atom_of_its_element": {"Ca 3d": 0.34, "Cu 3d": 0.043, "Ag 4d": 0.019}}, "ground_state": {"method": "r²SCAN", "program": "our DFT code", "energy_above_hull_meV_per_atom": 17, "magnetic_order": "none"}, "notes_on_the_results": {"notes": ["Within 1.5 eV of the Fermi level the density of states, per eV and atom and averaged over about 0.1 eV, is highest (1.03) at +1.35 eV. Within 1.5 eV of the Fermi level it is lowest (0.21) at −1.30 eV.", "The rest of the states lies in shells that aren't named, such as most elements' outer s, or in no orbital, as between the atoms. At the Fermi level it is so large that the named shells are a poor description. Most metals' empty p shells aren't projected on, so their neighbours' counts and shares take in part of that weight."]}, "run_times": {"this_property": ["Our DFT code, r²SCAN single point with density of states, 2 runs (24 atoms, 72 k-points, 540-point k-mesh for the density of states): 2.6 to 2.7 min each on 16 vCPUs (Intel Xeon).", "Of these, the runs added for the analysis of the shells (methods run: r²SCAN) used 42 vCPU-minutes.", "Of these, the runs added for the analysis of the Fermi level (methods run: r²SCAN) used 43 vCPU-minutes.", "A calculation may also rest on runs that weren't added for it."]}}